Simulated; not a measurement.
{"fragment": "SiHI2", "formula": "SiHI2", "covered_by": "Ta*, 27 in the cell, or 17.7 a nm²", "face": "TaSi₂(10-12)", "about": "Part of a network of reactions for the thermal atomic layer deposition of TaSi2 on itself. The slab was cut from the crystal at rev-vdW-DF2's lattice (a = 4.800, c = 6.586 Å), and is 7.6 Å thick, with its lowest 52% of atoms held and Si outermost. In rev-vdW-DF2 it had the lowest surface energy of 24 endings of 6 low-index faces that aren't polar, each in its smallest cell, at chemical potentials midway between those of the film's equilibria with its two neighbouring solids. In rev-vdW-DF2's tests of this slab with Cl, CO and an adatom, a finer k-mesh than the energies' moved an energy of adsorption by up to 0.009 eV (0.6%), a wider cell (where the site was the same) by 0.01 eV (0.7%), and more held layers by 0.06 eV (3.8%), where the percentages are of those energies' mean size.", "method": "Plane-wave PAW DFT in our DFT code. rev-vdW-DF2 made the structures and vibrations, from starts that learned potentials proposed, and r²SCAN+rVV10, optB88-vdW and RPBE are single points on those structures. optB88-vdW is close kin to rev-vdW-DF2, so their agreement shows little. RPBE has no dispersion, so it binds large fragments too weakly, to the slab and to each other. A star marks what is adsorbed. Energies are electronic, with no zero-point energy unless they say so. PET-MAD ran with D3 dispersion. The slab is Ta27Si60, with its lowest 45 atoms held, in a cell of 1.53 nm² by 27.5 Å, with a dipole correction. Its k-mesh is 2×2 shifted for structures and 3×3 shifted for energies, which are extrapolated from a Gaussian smearing of 0.2 eV. Each energy had a search for lower electronic states. rev-vdW-DF2's also tested for a magnet, and the other methods have spin only where it found one. In a bond or a structure the slab's atoms are marked (s) and the layer's (l), and z is from the slab's highest atom under the layer alone. Atoms count as bonded within 1.22 times the sum of their covalent radii plus 0.1 Å, and hollows of different stacking aren't told apart. The layer serves as the surface. Its atoms stay near their places in the lowest arrangement found in which all touch the slab, and none of the slab's moves by over about 1.8 Å. Each energy is taken against that layer alone. Whatever the equation names is added to the whole layer. Whether such a layer would form, or last at a process's temperature, isn't tested here.", "the_layer_alone_in_rev-vdW-DF2": {"copies_by_their_bonds": {"Ta to 1 Si": 9, "Ta to 3 Si and 1 Ta": 4, "Ta to 3 Si and 2 Ta": 3, "Ta to 2 Si and 1 Ta": 3, "Ta to 4 Si and 3 Ta": 3, "Ta to 5 Si and 2 Ta": 3, "Ta to 2 Si": 2}, "contacts_of_bonding_length_between_copies": {"Ta–Ta": 88}, "it_rebuilds_the_face": "It moves atoms of the slab by up to about 1.7 Å."}, "known_errors": ["Against 9 binding energies of H, O and small molecules on Ru, Rh and Ir, derived from measurements, the mean absolute error was 0.33 eV (29% of the mean size) in rev-vdW-DF2, 0.49 (43%) in r²SCAN+rVV10, 0.33 (29%) in optB88-vdW and 0.29 (25%) in RPBE. In rev-vdW-DF2, all of them were too strong. RPBE's error is mostly that of NH₃ and two alkanes, which it binds too weakly or not at all. In rev-vdW-DF2, 7 differences between them of over 0.2 eV (0.61 on average) were 25% off, and 100% had the right sign. So rev-vdW-DF2 missed our pass mark (0.2 eV and 25%, with differences under 50% off and 85% right in sign). Trends between faces are barely tested. No measured case had a halogen, a precursor or a large ligand, or was on Mo or a compound.", "That check is of clean faces. Among spectators only two values were checked, water's binding among O on Ru and CO's barrier to burning among O on Rh (with 0.44 of a layer, against the measured 0.5), and the mean absolute error was 0.18 eV (20% of the mean size) in rev-vdW-DF2, 0.33 (37%) in r²SCAN+rVV10, 0.18 (21%) in optB88-vdW and 0.27 (30%) in RPBE. These are too few for a pass.", "A lower arrangement may exist. A fragment that is no step's reactant has seldom had such a start.", "Of 161 random states and tops on covered faces, a search twice as long from another seed found one lower by over 0.1 eV for 29 (18%), by 1.12 eV at most, and only a higher one for 25. It found one for 1 of the 2 that had none.", "In 14 random cases with no spin in the narrower cells, VASP's r²SCAN+rVV10 gave the saddles' heights over their two ends within 0.008 eV of this program's on average (1.0% of their mean size), and 0.04 eV at worst."], "search": "The learned potential PET-MAD relaxed 112 starts. Another learned potential relaxed the lowest again, with more starts. DFT relaxed 2 of the proposed structures.", "outcome": "No minimum was found in which it and the layer both stay whole. In rev-vdW-DF2 the lowest of the starts that broke gave SiH* + 2 I*.", "run_times": ["a search for a fragment's layers with the learned potential PET-MAD (117 atoms): 2,686 s on 16 vCPUs (AMD EPYC).", "anneals by molecular dynamics, and relaxations with a learned potential, and not DFT (114 atoms): 105 s on one shared H100.", "relaxations with a learned potential, and not DFT, 2 runs (114 to 118 atoms): 2 to 28 s each on one shared H100.", "rev-vdW-DF2 relaxation of a slab in our DFT code, 6 runs (114 to 118 atoms): 230 to 596 s each on 16 vCPUs (AMD EPYC).", "rev-vdW-DF2 single point on a slab in our DFT code, with a search for lower electronic states, 2 runs (114 atoms): 65 to 702 s each on 16 vCPUs (AMD EPYC).", "a search for a fragment's poses with the learned potential PET-MAD (118 atoms): 1,008 s on 16 vCPUs (Intel Xeon).", "a run of our DFT code that needed more memory (114 atoms): 266 s on 16 vCPUs (AMD EPYC).", "rev-vdW-DF2 single point on a slab in our DFT code, with a search for lower electronic states (114 atoms): 350 s on 32 vCPUs (AMD EPYC).", "r²SCAN+rVV10 single point on a slab in our DFT code, with a search for lower electronic states (114 atoms): 786 s on 16 vCPUs (Intel Xeon).", "optB88-vdW single point on a slab in our DFT code, with a search for lower electronic states (114 atoms): 466 s on 16 vCPUs (Intel Xeon).", "RPBE single point on a slab in our DFT code, with a search for lower electronic states (114 atoms): 189 s on 16 vCPUs (AMD EPYC)."]}